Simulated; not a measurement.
{"step": "CH3N(CH)CH* → CH3NCH* + CH*", "face": "IrAl(110)", "about": "Part of a network of reactions for the thermal atomic layer deposition of IrAl on itself. The slab was cut from the crystal at rev-vdW-DF2's lattice (a = 3.006 Å), and is 6.5 Å thick, with its lowest 50% of atoms held and Al and Ir outermost. In rev-vdW-DF2 it had the lowest surface energy, by only 1 to 3%, of 8 endings of 5 low-index faces that aren't polar, each in its smallest cell, at chemical potentials midway between those of the film's equilibria with its two neighbouring solids. In rev-vdW-DF2's tests of this slab with Cl, CO and an adatom, a finer k-mesh than the energies' moved an energy of adsorption by up to 0.04 eV (2.2%), a wider cell (where the site was the same) by 0.02 eV (1.0%), and more held layers by 0.08 eV (4.1%), where the percentages are of those energies' mean size.", "method": "Plane-wave PAW DFT in our DFT code. rev-vdW-DF2 made the structures and vibrations, from starts that learned potentials proposed, and r²SCAN+rVV10, optB88-vdW and RPBE are single points on those structures. optB88-vdW is close kin to rev-vdW-DF2, so their agreement shows little, and RPBE has no dispersion, so it binds large fragments too weakly. A star marks what is adsorbed. Each fragment is alone in its cell on a clean face, where a film that grows is crowded and rough. Energies are electronic, with no zero-point energy unless they say so. The slab is Al32Ir32, with its lowest 32 atoms held, in a cell of 1.02 nm² by 25 Å, with a dipole correction. Its k-mesh is 2×2 shifted for structures and 3×3 for energies, which are extrapolated from a Gaussian smearing of 0.2 eV. Each energy had a search for lower electronic states. rev-vdW-DF2's also tested for a magnet, and the other methods have spin only where it found one. Wavenumbers are with the slab held still, so by the reduced mass the stretch of a bond to one of its atoms is too low, by up to about half where that atom is much the lighter. Reactants and products are each at their lowest found, and apart, from runs that aren't among those timed here. Atoms count as bonded within 1.22 times the sum of their covalent radii plus 0.1 Å, and hollows of different stacking aren't told apart.", "search": "The learned potential PET-MAD began 18 scans and 40 guesses with the bonds half made, and refined the lowest, which it also tried at 24 other places. Another learned potential climbed from 32 copies of the lowest tops. DFT tried 2 of the lowest paths, and a lower one may exist. Moves between sites and conformers are taken to be faster than the step. One calculator jumped between all these structures, which is the likely cause of any warning on its trajectory's energy.", "known_errors": ["Against 15 barriers of small molecules on Ru, Rh, Ir and NiAl, derived from measurements (three are those of functionals that match molecular beams, one of them RPBE), the mean absolute error was 0.41 eV (46% of the mean size) in rev-vdW-DF2, 0.50 (55%) in r²SCAN+rVV10, 0.35 (39%) in optB88-vdW and 0.16 (18%) in RPBE. On average rev-vdW-DF2 put the 7 from the gas 0.56 eV (77%) too low, the 5 splittings on the surface 0.29 eV (31%) too low and the 3 recombinations 0.28 eV (22%) too high. In rev-vdW-DF2, 29 differences between them of over 0.2 eV (0.87 on average) were 58% off, and 86% had the right sign. So rev-vdW-DF2 missed our pass mark (0.2 eV and 25%, with differences under 50% off and 85% right in sign). RPBE met it. Trends between faces are barely tested. No measured case had a halogen, a precursor or a large ligand, or was on Mo or a silicide.", "A random 162 steps were searched again on PET-MAD alone, about three times as hard and from another seed. In rev-vdW-DF2 its top was over 0.1 eV lower (about 14% of a typical barrier) in 24, and that much higher in 11. Only 10 of the lower ones were converged saddles that lead to the products, and those were at most 0.5 eV lower.", "As a test of the program alone, VASP made r²SCAN+rVV10 single points on the same structures for 1099 steps of smaller fragments without spin. Its barriers differed from our DFT code's by a mean 0.004 eV (0.6% of their mean size), and by at most 0.03."], "outcome": "The top is a saddle that was converged on DFT's forces, with a negative curvature along its mode. DFT relaxations from its two sides gave the structures before and after it. Those could stop at 0.05 eV/Å, so either may be a shelf and no true minimum.", "top_above_the_reactants_eV": {"rev-vdW-DF2": 1.49, "r²SCAN+rVV10": 1.55, "optB88-vdW": 1.5, "RPBE": 1.6, "range": "0.11 eV, 7% of their mean size (0.06 eV without RPBE)"}, "reaction_energy_eV": {"rev-vdW-DF2": 0.4, "r²SCAN+rVV10": 0.41, "optB88-vdW": 0.45, "RPBE": 0.46, "range": "0.06 eV, 14% of their mean size (0.05 eV without RPBE)", "signs": "agree"}, "rates": {"about": "By transition-state theory, at kT/h over the highest in free energy of the top and the two sides, with no tunnelling, diffusion or count of equivalent paths. Where two fragments meet, a constant is per site, and is to be multiplied by both coverages. The adsorbate's atoms vibrate harmonically on a rigid slab, with imaginary modes and those under 50 cm⁻¹ raised to that, which understates the entropy of what is loosely bound.", "°C": [200, 300, 400], "forward": {"rev-vdW-DF2_zero_point_change_to_the_top_eV": -0.1, "rev-vdW-DF2_prefactor_over_the_top_at_300_°C_per_s": "3.9e+12", "log10_rate_constant_per_s": {"rev-vdW-DF2": [-2.3, 0.4, 2.2], "r²SCAN+rVV10": [-2.9, -0.2, 1.8], "optB88-vdW": [-2.4, 0.3, 2.1], "RPBE": [-3.5, -0.6, 1.4], "range": [1.2, 1.0, 0.8], "range_without_RPBE": [0.6, 0.6, 0.4]}}, "backward": {"rev-vdW-DF2_zero_point_change_to_the_top_eV": 0.01, "rev-vdW-DF2_prefactor_over_the_top_at_300_°C_per_s": "2.5e+12", "log10_rate_constant_per_s": {"rev-vdW-DF2": [0.7, 2.8, 4.2], "r²SCAN+rVV10": [0.1, 2.3, 3.8], "optB88-vdW": [1.1, 3.1, 4.5], "RPBE": [0.2, 2.3, 3.8], "range": [1.0, 0.8, 0.7], "range_without_RPBE": [1.0, 0.8, 0.7]}}}, "in_rev-vdW-DF2": {"apart": {"CH3N(CH)CH*": "C to 1 Ir (×2)", "CH*": "C to 2 Ir", "CH3NCH*": "C to 1 Ir; N to 1 Ir"}, "along_the_path": {"before": {"eV_against_the_top_on_the_structures_mesh": -0.85, "parting_C1–N3_Å": 1.44, "bonded": "C to 1 Al and 1 Ir (×2)"}, "top": {"eV_against_the_top_on_the_structures_mesh": 0.0, "parting_C1–N3_Å": 1.93, "bonded": "C to 1 Al and 2 Ir; N to 1 Al; C to 1 Al and 1 Ir"}, "after": {"eV_against_the_top_on_the_structures_mesh": -0.99, "parting_C1–N3_Å": 3.1, "bonded": "C to 1 Al and 2 Ir; N to 1 Al; C to 1 Al and 1 Ir"}}, "at_the_top": {"bonds_to_the_slab_Å": {"C1–Ir(s)": [2.02, 2.16], "C1–Al(s)": [2.17], "N3–Al(s)": [2.32], "C4–Ir(s)": [2.02], "C4–Al(s)": [2.52]}, "own_bonds_Å": {"C1–H2": 1.09, "N3–C4": 1.31, "C4–H5": 1.1, "N3–C6": 1.46, "C6–H7": 1.1, "C6–H8": 1.1, "C6–H9": 1.1}, "bader_charge_e": -0.69, "bader_charges_e": {"C1": -0.49, "H2": 0.07, "N3": -1.14, "C4": 0.38, "H5": 0.06, "C6": 0.34, "H7": 0.03, "H8": 0.03, "H9": 0.04}, "work_function_eV": {"clean": 5.22, "with_it": 4.13}, "d_band_centre_of_the_bonded_atoms_when_clean_eV": -1.69, "largest_move_of_a_slab_atom_Å": 0.24, "wavenumbers_cm-1": "370i 56 145 182 200 279 296 322 424 605 686 711 817 948 1083 1092 1110 1246 1365 1425 1431 1454 2916 2930 2999 3018 3078", "structure_Å": "C1 0.00 0.00 1.25; H2 0.39 -0.19 2.25; N3 -1.53 0.83 2.10; C4 -2.79 0.94 1.73; H5 -3.45 1.19 2.57; C6 -1.08 1.20 3.43; H7 -1.91 1.67 3.99; H8 -0.73 0.32 3.99; H9 -0.25 1.92 3.35; Al(s) -1.14 1.18 -0.17; Ir(s) -0.21 -1.41 -0.17; Ir(s) 1.41 0.90 -0.11; Ir(s) -3.68 1.03 -0.08"}}, "run_times": ["a search for a fragment's poses with the learned potential PET-MAD (73 atoms): 308 s on 16 vCPUs (AMD EPYC).", "a search for a step's saddles with the learned potential PET-MAD (73 atoms): 655 s on 16 vCPUs (AMD EPYC).", "rev-vdW-DF2 search for a saddle and its ends in our DFT code, with the learned potential PET-MAD choosing the steps (73 atoms): 344 s on 16 vCPUs (AMD EPYC).", "rev-vdW-DF2 relaxation of a slab in our DFT code (64 atoms): 18 s on 16 vCPUs (AMD EPYC).", "rev-vdW-DF2 single point on a slab in our DFT code, with a search for lower electronic states, 3 runs (64 to 73 atoms): 13 to 292 s each on 16 vCPUs (AMD EPYC, Intel Xeon).", "r²SCAN+rVV10 single point on a slab in our DFT code, with a search for lower electronic states, 2 runs (64 to 73 atoms): 79 to 294 s each on 16 vCPUs (AMD EPYC, Intel Xeon).", "optB88-vdW single point on a slab in our DFT code, with a search for lower electronic states, 2 runs (64 to 73 atoms): 30 to 35 s each on 16 vCPUs (AMD EPYC).", "RPBE single point on a slab in our DFT code, with a search for lower electronic states, 2 runs (64 to 73 atoms): 19 to 25 s each on 16 vCPUs (AMD EPYC).", "searches for saddles and their ends with a learned potential, and not DFT (73 atoms): 22 s on one shared H100.", "rev-vdW-DF2 force constants of an adsorbate by finite differences in our DFT code, 2 runs (73 atoms): 332 to 542 s each on 16 vCPUs (AMD EPYC, Intel Xeon)."]}